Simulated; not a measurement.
{"formula": "SnWO4", "space_group": "Pnna", "property": "surface energy and band edges", "of": {"face": "(1 0 0)", "termination": "2 O, with 2 O at 0.20 Å and W at 0.37 Å beneath it as cut"}, "method": {"name": "r²SCAN on a slab, with HSE06 for the band edges that are marked so", "program": "dft", "known_error": "In our tests on ten faces, ionisation energies were on average 0.4 eV off in HSE06 and 0.8 in r²SCAN, and up to 1.1 and 1.7 too low (MgO), and seven faces' affinities 0.3 and 0.4 eV off on average, and up to 0.9 and 1.2; the surface energy is untested."}, "notes": ["The cut breaks 6.8 Sn–O (2.37 Å) and 6.8 W–O (2.14 Å) bonds per nm², for the two new faces together.", "The slab is bare and stoichiometric. A learned potential (PET-OMat) chose its cut and starting positions, from which r²SCAN relaxed it, with its middle held. A reconstruction may have been missed.", "The values leave out spin–orbit coupling.", "The remaining notes are on the crystal's structure and ground state.", "The gap in r²SCAN is typically 20 to 30% too narrow, by our tests."], "caution": "Some of these results are doubtful; see the notes after them.", "values": {"surface_energy_J_per_m2": 0.4, "ionisation_energy_eV": 5.93, "electron_affinity_eV": 4.39, "ionisation_energy_hse06_eV": 6.24, "electron_affinity_hse06_eV": 4.13, "gap_at_face_eV": 1.54, "tensile_surface_stress_averaged_over_directions_N_per_m": -0.2, "outer_atoms_move_out_from_slab_middle_A": {"O": {"least": 0.1, "greatest": 0.69}}}, "structure": {"cell": {"a": 5.629, "b": 11.713, "c": 5.017}, "sites": [["Sn", "4c", 0.25, 0, 0.2132], ["W", "4d", 0.6616, 0.25, 0.25], ["O", "8e", 0.0965, 0.1049, 0.8988], ["O", "8e", 0.1311, 0.7036, 0.999]], "relaxed_in": "r²SCAN", "starting_structure": "a measured one from the Crystallography Open Database", "slab": {"atoms": 72, "thickness_A": 16.9, "surface_cell": {"a": 5.02, "b": 11.71, "gamma": 90.0}}}, "ground_state": {"method": "r²SCAN", "program": "dft", "energy_above_hull_meV_per_atom": 2, "magnetic_order": "none"}, "notes_on_the_results": {"notes": ["Relaxing moves Sn atoms by up to 1.5 Å, so the values are of a face that has rearranged, and may no longer end as it was cut."]}, "run_times": {"this_property": ["The learned potential PET-OMat, first guess at the structure, which DFT may not use (24 atoms): 13 s on 4 vCPUs (AMD EPYC).", "The learned potential PET-OMat, screening and relaxations of candidate slabs, 3 runs (at most 128 atoms): from 3.7 min (1 face) to 9.8 min (13 faces) on 16 vCPUs, summing to 17 min.", "r²SCAN relaxation in a fixed cell, 6 runs (cell with vacuum): from 51 s (24 atoms, 12 k-points, 7 steps) to 14 min (72 atoms, 8 k-points, 11 steps) on 16 vCPUs, summing to 35 min.", "r²SCAN single point, 8 runs (cell with vacuum): from 9 s (24 atoms, 16 k-points) to 2.0 min (96 atoms, 8 k-points) on 16 vCPUs, summing to 6.8 min.", "r²SCAN single point, 4 runs (24 atoms): from 9 s (48 k-points) to 13 s (40 k-points) on 4 vCPUs (AMD EPYC), summing to 45 s.", "r²SCAN single point with band energies, 3 runs (cell with vacuum): from 51 s (48 atoms, 16 k-points, bands at 38 k-points) to 3.7 min (96 atoms, 8 k-points, bands at 22 k-points) on 16 vCPUs (AMD EPYC), summing to 7.5 min.", "r²SCAN single point with band energies, 2 runs (24 atoms, 24 k-points, bands at 1 k-point): 11 s each on 4 vCPUs (AMD EPYC).", "HSE06 single point with band energies (24 atoms, 24 k-points, bands at 3 k-points): 89 s on 16 vCPUs (AMD EPYC).", "HSE06 single point, 3 runs (cell with vacuum): from 1.8 min (24 atoms, 9 k-points) to 31 min (72 atoms, 3 k-points) on 16 vCPUs (AMD EPYC), summing to 44 min.", "Together these used 30 vCPU-hours.", "These runs were for 3 cuts of its faces together."]}}